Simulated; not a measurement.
{"material": "amorphous SiO₂/largely crystalline HfO₂ with an oxide layer of 75% Zr and 25% P", "family": "dipole layers between amorphous silica and largely crystalline hafnia", "design": {"dopant": "P", "codopant": "Zr", "share": 75}, "added_cations_1e14_per_cm2": {"P": 1.81, "Zr": 5.44}, "method": "Learned potentials made this structure. NEP89 quenched the two films, and PET-MAD relaxed them, and then, with every mass set to 25 u, melted the middle of the stack at 5000 K, held it at 3200 K for 4.5 ps, cooled it to 1400 K in 9 ps and then to 100 K, and relaxed it. r²SCAN at 500 eV (PAW, Γ point, dipole correction) then relaxed it for up to 12 steps, towards 0.12 eV/Å. Atoms tagged 0 stayed where the potentials put them, and those tagged 2 moved as one body. The undoped stacks' and crystalline oxides' values were calculated beforehand in the DFT code, with the same PAW files. A threshold shift is the vacuum step of a blank, which is the same stack with a layer of HfO₂, less this stack's. In trials with P alone, no chain of bonds joined the silica to the hafnia in 3 of 16 cells. The shift of such a cell is that of two separate faces with the oxide between them, and not of a bonded gate stack.", "check_against_measurements": "This method missed its check: for six elements, differences between mean shifts were 0.32 V off, where 0.25 was allowed and predicting no change gives 0.44. That supports a large change's direction, and not its size. The other quantities are unchecked. No measured shift was compared for P. No measured shift was compared for Zr.", "limits": "There is no silicon channel, gate metal or fixed charge, and the layer was put at the interface by hand. The potentials have no explicit long-range electrostatics. PET-MAD's energies favour large dipoles more than r²SCAN's do, so it probably exaggerates differences between layers. The slab's free faces can set its gap. The melt's height is fixed by an assumed volume for each oxide, which the added thickness mostly repeats.", "note": "This is one small glass. Its step scatters from glass to glass by 0.6 to 1.2 V, depending on the layer, so only the mean of many is a prediction. A state's shares are as the DFT code divides it among the atoms, and another division would give other shares.", "zero_of_the_shifts": "The blank only adds HfO₂ to HfO₂, which should shift nothing, yet its vacuum step lies 0.26 ± 0.05 V from that of the stack with no layer, for an unknown cause. So the zero of these shifts is unsure by about that much, and those from the blank were mostly more negative than the measured ones. This layer's mean shift is negative from the blank and positive from the stack with no layer, so the calculation doesn't show which way it moves a threshold.", "threshold_shift_of_all_cells_V": {"mean": -0.114, "standard_error": 0.075, "cells": 125, "mean_from_the_stack_with_no_layer": 0.138}, "r2SCAN": {"vacuum_step_hafnia_less_silica_eV": -0.199, "slab_gap_eV": 3.635, "highest_filled_state_shares": {"Si": 0.0, "O": 0.95, "Hf": 0.05, "Zr": 0.0, "P": 0.0}, "lowest_empty_state_shares": {"Si": 0.01, "O": 0.37, "Hf": 0.08, "Zr": 0.54, "P": 0.0}, "threshold_shift_V": -1.328, "largest_force_left_eV_per_angstrom": 0.102, "dopants": {"P": {"effective_coordination_number": 3.97, "oxygen_bond_angstrom": 1.543, "share_of_its_oxygens_on_Si": 0.12, "share_of_its_oxygens_on_Hf": 0.12}, "Zr": {"effective_coordination_number": 5.0, "oxygen_bond_angstrom": 2.058, "share_of_its_oxygens_on_Si": 0.14, "share_of_its_oxygens_on_Hf": 0.5}}, "Si_O_Si_bridges": 45, "oxygens_on_one_Si": 5, "O_O_bonds": 0}, "structure_from_the_learned_potentials": {"cell_angstrom": [10.5, 10.5, 30.0], "elements": "Si Si O O Si O Si O Si Si O O O O O O Si O O Si O O Si O O O O O Si O O O O Si O O Si Si O O Si O Si Si O O Si Si O O O O O O Si O O O O O O O Si O O Si O Si Si O O Si O O O Hf Hf O Hf Hf O Hf Hf O O O O O O Hf O O O O O O O O O Hf Hf O O O Hf Hf O O O Hf O O O O Hf O Hf O O Hf Hf O Hf Hf Hf Hf O O O O O Hf O Hf O O O O O Hf O O O Hf Zr Zr O O O O O O P O Zr O O O O P O O O Zr Zr O Zr O O", "tags": "1010111100011110001000011011000000011001111000111010100111000110000100011122122211121221221112212221211211121222212111221211212111222211212111221111111111111111111111111", "positions_angstrom": [[0.8, 3.82, 12.083], [3.743, 7.962, 6.385], [9.671, 7.572, 12.888], [6.683, 7.696, 8.28], [9.276, 6.208, 12.097], [1.178, 7.832, 9.718], [7.896, 9.708, 11.227], [2.729, 5.645, 9.461], [7.82, 4.75, 7.438], [2.595, 2.684, 7.714], [5.491, 1.182, 6.551], [2.729, 0.526, 12.725], [4.899, 5.324, 12.636], [5.28, 0.94, 13.695], [6.671, 9.788, 10.173], [7.615, 5.301, 8.956], [2.109, 6.927, 8.694], [10.08, 1.79, 8.55], [6.097, 6.77, 10.711], [6.416, 6.373, 9.164], [4.412, 10.348, 8.513], [3.906, 3.559, 8.033], [4.159, 0.345, 6.977], [9.642, 8.713, 15.246], [6.034, 7.439, 13.412], [9.396, 4.462, 7.274], [4.02, 2.805, 12.727], [4.708, 0.759, 11.064], [6.806, 7.455, 6.668], [1.114, 6.364, 7.562], [6.284, 1.548, 9.047], [2.072, 2.208, 9.15], [2.573, 7.153, 5.532], [4.028, 4.717, 9.154], [5.128, 5.672, 8.501], [0.304, 3.365, 10.596], [10.035, 7.963, 9.793], [6.64, 1.864, 7.482], [7.368, 5.939, 6.412], [2.285, 4.554, 12.093], [1.133, 0.8, 12.464], [10.221, 4.956, 12.485], [0.019, 8.585, 13.856], [9.496, 8.738, 6.74], [3.752, 9.564, 6.085], [1.523, 3.654, 7.041], [4.178, 1.224, 12.519], [0.613, 1.999, 9.785], [4.437, 4.005, 10.516], [0.493, 5.216, 5.345], [7.731, 5.726, 12.375], [6.892, 3.44, 7.205], [0.87, 2.378, 12.909], [9.544, 8.254, 8.301], [1.056, 6.641, 5.97], [9.48, 6.624, 10.523], [9.276, 9.197, 10.586], [0.717, 0.782, 10.875], [3.296, 7.754, 7.949], [2.926, 1.389, 6.823], [8.011, 1.134, 7.085], [0.352, 10.099, 13.25], [3.88, 4.216, 12.012], [10.473, 7.84, 5.787], [5.292, 7.533, 6.052], [9.605, 1.288, 7.056], [10.063, 10.273, 6.675], [5.465, 0.322, 9.705], [0.107, 3.94, 6.337], [7.954, 8.522, 6.198], [10.096, 2.412, 5.948], [6.197, 6.306, 12.279], [4.604, 2.426, 18.649], [8.749, 5.653, 20.64], [1.885, 4.058, 22.838], [8.605, 0.557, 24.22], [6.957, 2.388, 18.958], [4.603, 7.563, 22.645], [3.358, 0.559, 24.23], [6.019, 2.309, 23.12], [6.117, 8.742, 16.674], [3.99, 8.816, 17.317], [6.814, 9.127, 18.831], [9.856, 4.061, 22.634], [0.528, 2.294, 21.055], [9.855, 0.56, 22.638], [4.654, 2.312, 24.596], [8.531, 3.217, 19.617], [4.604, 0.563, 22.642], [0.772, 5.809, 23.12], [5.817, 4.426, 19.013], [0.017, 7.008, 18.716], [7.003, 3.173, 17.113], [9.853, 7.56, 22.635], [1.884, 7.561, 22.84], [8.523, 8.698, 17.559], [9.902, 2.312, 24.594], [7.462, 9.31, 24.644], [7.462, 5.805, 24.649], [7.154, 5.97, 19.54], [6.019, 9.309, 23.122], [5.822, 5.21, 15.905], [5.91, 2.26, 20.872], [2.212, 2.309, 24.655], [9.89, 7.488, 20.559], [1.446, 0.536, 20.577], [3.179, 2.05, 20.746], [2.213, 9.31, 24.654], [0.435, 9.285, 20.946], [3.357, 7.559, 24.232], [7.134, 0.559, 22.828], [4.604, 4.067, 22.644], [1.884, 0.559, 22.842], [5.808, 9.345, 20.858], [0.771, 2.309, 23.123], [7.523, 0.517, 18.329], [4.826, 3.857, 17.161], [5.713, 5.952, 21.059], [9.903, 9.305, 24.594], [8.608, 7.556, 24.221], [10.147, 4.065, 20.457], [7.461, 2.307, 24.643], [4.56, 0.515, 20.412], [4.318, 7.418, 20.455], [0.77, 9.308, 23.123], [1.864, 5.886, 18.613], [7.134, 4.059, 22.83], [1.206, 6.859, 16.684], [8.0, 7.952, 19.966], [1.15, 2.885, 16.216], [7.131, 7.557, 22.836], [3.357, 4.059, 24.231], [9.903, 5.806, 24.591], [8.607, 4.056, 24.219], [3.356, 5.531, 20.096], [1.299, 0.783, 18.668], [4.654, 5.81, 24.606], [1.198, 4.785, 14.72], [2.211, 5.81, 24.651], [4.328, 3.723, 20.458], [0.928, 4.223, 18.964], [0.717, 5.914, 21.006], [4.656, 9.312, 24.6], [6.017, 5.807, 23.127], [8.381, 10.226, 16.275], [2.331, 6.45, 15.233], [4.913, 10.106, 18.582], [3.171, 5.017, 17.16], [7.978, 5.896, 17.714], [5.629, 7.399, 18.914], [2.726, 10.023, 16.433], [9.516, 3.353, 14.825], [5.94, 1.837, 14.83], [3.052, 7.749, 18.763], [6.149, 7.14, 15.389], [6.845, 0.806, 15.52], [9.966, 4.832, 16.579], [10.017, 0.675, 16.351], [8.091, 6.409, 15.278], [0.234, 3.923, 15.562], [7.794, 10.117, 12.688], [4.774, 2.344, 15.722], [4.053, 7.408, 15.747], [7.856, 4.393, 15.788], [9.518, 7.02, 16.879], [3.073, 9.779, 20.664], [1.394, 0.95, 16.8], [6.77, 3.028, 14.367], [1.428, 7.807, 14.117]]}, "structure_after_r2SCAN": {"cell_angstrom": [10.5, 10.5, 30.0], "elements": "Si Si O O Si O Si O Si Si O O O O O O Si O O Si O O Si O O O O O Si O O O O Si O O Si Si O O Si O Si Si O O Si Si O O O O O O Si O O O O O O O Si O O Si O Si Si O O Si O O O Hf Hf O Hf Hf O Hf Hf O O O O O O Hf O O O O O O O O O Hf Hf O O O Hf Hf O O O Hf O O O O Hf O Hf O O Hf Hf O Hf Hf Hf Hf O O O O O Hf O Hf O O O O O Hf O O O Hf Zr Zr O O O O O O P O Zr O O O O P O O O Zr Zr O Zr O O", "tags": "1010111100011110001000011011000000011001111000111010100111000110000100011122122211121221221112212221211211121222212111221211212111222211212111221111111111111111111111111", "positions_angstrom": [[0.823, 3.807, 12.089], [3.743, 7.962, 6.385], [9.655, 7.575, 12.85], [6.683, 7.696, 8.28], [9.293, 6.195, 12.075], [1.187, 7.845, 9.706], [7.93, 9.798, 11.181], [2.727, 5.641, 9.452], [7.82, 4.75, 7.438], [2.595, 2.684, 7.714], [5.491, 1.182, 6.551], [2.72, 0.508, 12.698], [4.938, 5.291, 12.63], [5.28, 0.833, 13.652], [6.681, 9.786, 10.146], [7.615, 5.301, 8.956], [2.109, 6.927, 8.694], [10.08, 1.79, 8.55], [6.102, 6.764, 10.708], [6.416, 6.373, 9.164], [4.412, 10.348, 8.513], [3.906, 3.559, 8.033], [4.159, 0.345, 6.977], [9.699, 8.615, 15.241], [6.093, 7.407, 13.402], [9.396, 4.462, 7.274], [4.066, 2.768, 12.712], [4.686, 0.742, 11.035], [6.806, 7.455, 6.668], [1.114, 6.364, 7.562], [6.284, 1.548, 9.047], [2.072, 2.208, 9.15], [2.573, 7.153, 5.532], [4.028, 4.717, 9.154], [5.128, 5.672, 8.501], [0.319, 3.367, 10.592], [10.043, 7.962, 9.791], [6.64, 1.864, 7.482], [7.368, 5.939, 6.412], [2.322, 4.52, 12.087], [1.122, 0.772, 12.458], [10.261, 4.966, 12.469], [0.056, 8.525, 13.845], [9.496, 8.738, 6.74], [3.752, 9.564, 6.085], [1.523, 3.654, 7.041], [4.179, 1.182, 12.507], [0.614, 1.995, 9.794], [4.451, 3.995, 10.502], [0.493, 5.216, 5.345], [7.756, 5.687, 12.327], [6.892, 3.44, 7.205], [0.879, 2.355, 12.889], [9.544, 8.254, 8.301], [1.056, 6.641, 5.97], [9.496, 6.613, 10.497], [9.284, 9.192, 10.572], [0.703, 0.766, 10.863], [3.296, 7.754, 7.949], [2.926, 1.389, 6.823], [8.011, 1.134, 7.085], [0.376, 10.052, 13.246], [3.916, 4.184, 12.01], [10.473, 7.84, 5.787], [5.292, 7.533, 6.052], [9.605, 1.288, 7.056], [10.063, 10.273, 6.675], [5.469, 0.316, 9.701], [0.107, 3.94, 6.337], [7.954, 8.522, 6.198], [10.096, 2.412, 5.948], [6.229, 6.278, 12.269], [4.475, 2.355, 18.524], [8.756, 5.394, 20.55], [1.855, 3.801, 22.783], [8.575, 0.3, 24.165], [6.963, 2.195, 18.893], [4.573, 7.306, 22.59], [3.328, 0.302, 24.175], [5.989, 2.052, 23.064], [6.153, 8.607, 16.662], [4.003, 8.677, 17.288], [6.835, 8.917, 18.814], [9.826, 3.805, 22.579], [0.518, 2.052, 20.994], [9.824, 0.303, 22.583], [4.624, 2.056, 24.541], [8.575, 2.94, 19.517], [4.574, 0.306, 22.587], [0.742, 5.552, 23.065], [5.862, 4.206, 18.966], [0.043, 6.796, 18.659], [7.008, 2.99, 17.056], [9.823, 7.304, 22.58], [1.854, 7.304, 22.785], [8.547, 8.516, 17.543], [9.872, 2.055, 24.539], [7.432, 9.053, 24.589], [7.432, 5.548, 24.594], [7.162, 5.758, 19.469], [5.989, 9.052, 23.067], [5.873, 5.085, 15.86], [5.882, 2.014, 20.764], [2.181, 2.053, 24.6], [9.893, 7.233, 20.511], [1.395, 0.278, 20.525], [3.164, 1.793, 20.67], [2.182, 9.053, 24.599], [0.405, 9.031, 20.891], [3.326, 7.303, 24.177], [7.104, 0.302, 22.773], [4.574, 3.81, 22.589], [1.854, 0.303, 22.787], [5.782, 9.066, 20.822], [0.741, 2.052, 23.068], [7.547, 0.314, 18.253], [4.821, 3.726, 17.085], [5.716, 5.727, 20.991], [9.873, 9.049, 24.539], [8.578, 7.299, 24.166], [10.174, 3.819, 20.387], [7.431, 2.05, 24.588], [4.527, 0.248, 20.423], [4.339, 7.178, 20.397], [0.74, 9.052, 23.068], [1.883, 5.694, 18.516], [7.104, 3.803, 22.774], [1.218, 6.781, 16.594], [8.012, 7.724, 19.929], [1.18, 2.744, 16.137], [7.101, 7.3, 22.781], [3.326, 3.802, 24.176], [9.873, 5.55, 24.536], [8.577, 3.8, 24.164], [3.365, 5.308, 19.988], [1.179, 0.541, 18.628], [4.624, 5.553, 24.551], [1.215, 4.67, 14.662], [2.181, 5.553, 24.596], [4.293, 3.477, 20.366], [0.979, 4.019, 18.906], [0.706, 5.668, 20.961], [4.626, 9.055, 24.545], [5.987, 5.55, 23.072], [8.366, 10.112, 16.317], [2.357, 6.341, 15.17], [4.946, 9.948, 18.569], [3.166, 4.911, 17.018], [8.005, 5.678, 17.643], [5.654, 7.199, 18.84], [2.731, 9.894, 16.44], [9.535, 3.261, 14.779], [5.978, 1.714, 14.782], [3.09, 7.556, 18.696], [6.179, 7.022, 15.377], [6.841, 0.654, 15.471], [10.032, 4.703, 16.556], [9.996, 0.586, 16.306], [8.133, 6.304, 15.245], [0.266, 3.8, 15.513], [7.868, 10.35, 12.593], [4.8, 2.228, 15.658], [4.082, 7.294, 15.712], [7.89, 4.271, 15.801], [9.554, 6.895, 16.82], [3.034, 9.526, 20.605], [1.373, 0.81, 16.779], [6.812, 2.891, 14.316], [1.455, 7.713, 14.037]]}, "run_times": ["melt and quench of 2 cells with the learned potential PET-MAD, 64 runs (169 atoms): 2,249 to 5,240 s each on 4 vCPUs (AMD EPYC, Intel Xeon).", "r²SCAN relaxation, 126 runs (169 atoms): 118 to 813 s each on 16 vCPUs (AMD EPYC, Intel Xeon).", "HSE06 single point, 3 runs (169 atoms): 500 to 731 s each on 16 vCPUs (AMD EPYC)."]}